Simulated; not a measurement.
{"formula": "NaMg2TiF8", "space_group": "Cmmm", "property": "refractive index and optical absorption", "method": {"name": "r²SCAN+U by independent particles, moved to HSE06's gap, without excitons, local fields, phonons or spin–orbit coupling", "program": "dft", "known_error": "We have no test on magnets, and in our tests on 54 other crystals with direct gaps over 1.2 eV, it missed the refractive index measured below the gap by 3% on average."}, "notes": ["In a magnet one shift for all transitions is crude, and those within an ion's own shell, which colour many such crystals, are missing.", "The onsets share the error of HSE06's gap. In our tests on 44 magnetic insulators of 3d metals, HSE06 missed the measured gap, mostly an edge of absorption, by 0.7 eV on average, and was usually too wide.", "The remaining notes are on the crystal's structure and ground state.", "In our tests on five chlorides and bromides, the gap in r²SCAN with a U was up to 1.5 eV too narrow. We have tested no fluoride, whose gap may be several eV too narrow.", "r²SCAN+U can choose the wrong magnetic order, or give one to a crystal that really has none.", "A U can give moments to a compound with one d electron that really has none, as it does the metal SrVO₃, and VO₂, whose ions really pair."], "caution": "The crystal's structure or ground state is in some doubt; see the notes after the results.", "values": {"refractive_index_at_long_wavelengths": 1.42, "electronic_permittivity": 2.03, "refractive_index_at_589_nm": 1.43, "refractive_index_at_589_nm_by_polarisation": {"along a": 1.44, "along b": 1.41, "along c": 1.44}, "birefringence_at_long_wavelengths": 0.029, "birefringence_at_589_nm": 0.03, "abbe_number": 83, "onset_of_direct_absorption_at_1_per_μm_eV": 7.28, "onset_above_band_gap_eV": 3.93, "onset_of_direct_absorption_at_10_per_μm_eV": 7.99, "direct_absorption_at_589_nm_per_μm": 0, "efficiency_of_an_ideal_solar_cell_0.5_μm_thick_by_direct_absorption_percent": 0.0}, "structure": {"cell": {"a": 6.743, "b": 6.769, "c": 6.258}, "sites": [["Na", "2a", 0, 0, 0], ["Mg", "4l", 0, 0.5, 0.2441], ["Ti", "2d", 0, 0, 0.5], ["F", "4i", 0, 0.318, 0], ["F", "4j", 0, 0.3031, 0.5], ["F", "8o", 0.2075, 0, 0.2816]], "relaxed_in": "r²SCAN+U (U = 1.4 eV on Ti)", "starting_structure": "a calculated one from the Alexandria database"}, "ground_state": {"method": "r²SCAN+U", "program": "dft", "energy_above_hull_meV_per_atom": 34, "magnetic_order": "ferromagnetic", "kind_of_order_is_decided_in_this_method": false}, "notes_on_the_results": {"notes": ["Every transition is moved up by 1.30 eV, which makes the least direct gap 3.35 eV, as in HSE06. That is also its band gap.", "The transition across r²SCAN+U's least direct gap, at Γ, is forbidden or nearly so: its Kane energy 2|p|²/m is under 0.01 eV. No transition at that point up to 3.0 eV higher has a mean Kane energy of 1 eV.", "Direct absorption that is under 1 per μm, but can still matter in a thick piece, begins at the least direct gap of 3.35 eV.", "Some polarisation reaches 1 per μm at 7.27 eV, and at 7.67 eV all of them do, a spread of 0.40 eV. By axis, it is first reached at 7.27 eV along a, 7.67 eV along b and 7.27 eV along c. In between, the strongest absorption falls back to 0.10 per μm, at 7.48 eV.", "Up to 10 eV, the mean ε₂, smoothed by 0.1 eV, has peaks of 0.96 at 8.7 eV and 0.71 at 9.4 eV.", "The remaining notes are on the crystal's structure and ground state.", "The magnetic order is undecided, since the lowest states are too close to rank with confidence.", "The gap depends on the order: in r²SCAN+U and on the same k-points, another state, with opposed spins and no net moment, has a gap that is 0.12 eV wider."]}, "run_times": {"this_property": ["HSE06 single point with band energies (12 atoms, 54 k-points, bands at 4 k-points, spin-polarised): 26 s on 16 vCPUs (Intel Xeon).", "r²SCAN+U single point with independent-particle optics (12 atoms, 256 k-points, 87 bands, k·p interpolation between the k-points, spin-polarised): 3.4 min on 4 vCPUs (Intel Xeon).", "r²SCAN+U single point with independent-particle optics (12 atoms, 256 k-points, 1 k-point for the optics, 22 empty bands, spin-polarised): 2.1 min on 4 vCPUs (Intel Xeon).", "Together these used 29 vCPU-minutes."]}}